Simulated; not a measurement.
{"formula": "Cs2H2P2O7", "space_group": "C2/c", "property": "lattice thermal conductivity", "of": {"temperature_K": 600}, "method": {"name": "the phonons' Boltzmann equation with three-phonon, four-phonon and isotope scattering, and wave-like tunnelling between branches, on forces from r²SCAN", "program": "The DFT code, phono3py 4.13 and FourPhonon 1.3, with our own scripts for the force constants", "known_error": "In our tests near 300 K, some in PBEsol, crystals that were too anharmonic for this method or had imaginary modes came out at 0.3 to 4 times the measured value."}, "notes": ["Wavevectors q are in the reciprocal axes of the conventional cell.", "The remaining notes are on the crystal's structure and ground state.", "The gap in r²SCAN is typically 20 to 30% too narrow, by our tests."], "caution": "Some of these results are doubtful; see the notes after them.", "structure": {"cell": {"a": 8.013, "b": 9.005, "c": 11.486, "beta": 90.51}, "sites": [["Cs", "8f", 0.0052, 0.228, 0.0217], ["H", "8f", 0.1919, 0.1986, 0.7382], ["P", "8f", 0.184, 0.4858, 0.7376], ["O", "4e", 0, 0.439, 0.25], ["O", "8f", 0.1872, 0.3426, 0.8054], ["O", "8f", 0.2054, 0.1012, 0.6933], ["O", "8f", 0.2243, 0.4809, 0.611]], "relaxed_in": "r²SCAN", "starting_structure": "a measured one from the Crystallography Open Database"}, "values": {"conductivity_W_per_m_K": null}, "ground_state": {"method": "r²SCAN", "program": "dft", "energy_above_hull_meV_per_atom": 0, "magnetic_order": "none"}, "notes_on_the_results": {"notes": ["The conductivity isn't settled, since at 600 K the calculated widths of its phonons are on average 26.2% of their frequencies, counting none as over 100%, and we trust this perturbation theory only up to 8%. Without four-phonon scattering, whose calculated rates are unsure once they are so high, the mean width would be 9.0%. The fitted force constants give no imaginary phonon.", "The solution itself came to 0.99 W/(m K), as a mean over directions. That and the figures below may be far off, and count as no values. In our tests, crystals that were too anharmonic mostly came out at 0.4 to 0.9 times their measured conductivities, but CuI at 4 times. The force constants were fitted to the forces in 70 randomly displaced supercells, with Born charges found by perturbation theory with r²SCAN.", "By direction, the solution came to 0.58 W/(m K) along a, 1.56 along b and 0.84 along c.", "The heat capacity is 2.09 MJ/(m³ K). In displacements as large as classical thermal motion's, the cubic forces are 22% of the harmonic ones. The strongest bonds set that figure, which says little of a loosely held atom. Over all the modes, most of which carry little heat, the phonons' widths are on average 26.2% of their frequencies, and would be 9.0% without four-phonon scattering. Four-phonon collisions make 44% of the scattering of those that carry the heat.", "Half of the heat is carried by phonons below 180 cm⁻¹, and nine tenths below 508, in a spectrum that reaches 2745 and whose widest gap runs from 1368 to 2579. Half is carried by free paths of over 0.52 nm, in modes that hold 4.0% of the heat capacity. Half is carried by phonons that are faster than 1.9 km/s, and half by those that live longer than 0.24 ps. These medians follow whichever modes still carry the heat, so more scattering can raise them. Those figures are of the mean over directions. In the worst one, half of the heat is carried by modes that hold 1.7% of the heat capacity, and the carriers' velocities have a median component that way of 0.94 km/s, and their lifetimes a median of 0.53 ps. In the best, those are 2.9%, 2.5 km/s and 0.15 ps.", "By frequency, in steps of 200 cm⁻¹ from zero, the shares of the heat are 58, 24, 12, 0, 1 and 5%. By branch, counted from the lowest at each wavevector, the first 6 carry 9, 10, 13, 2, 2 and 1%, and the other 72 together 63%.", "These are the 8 modes with the largest shares of the heat on this mesh of 250 wavevectors, each with its number of equivalent wavevectors, its frequency, speed and lifetime, and their joint share: branch 3 at q = (0, 0, 1/5), ×2, 19 cm⁻¹, 3.2 km/s, 5.6 ps, 3.5%; branch 3 at q = (0, 1/5, 0), ×2, 28 cm⁻¹, 3.0 km/s, 3.1 ps, 2.4%; branch 3 at q = (1/5, 0, 0), ×2, 26 cm⁻¹, 2.8 km/s, 2.8 ps, 2.2%; branch 2 at q = (0, 1/5, 1/5), ×4, 18 cm⁻¹, 1.8 km/s, 2.9 ps, 1.3%; branch 2 at q = (0, 0, 1/5), ×2, 11 cm⁻¹, 1.8 km/s, 5.2 ps, 1.0%; branch 3 at q = (0, 1/5, 1/5), ×4, 32 cm⁻¹, 2.4 km/s, 1.2 ps, 1.0%; branch 2 at q = (1/5, 1/5, 0), ×4, 22 cm⁻¹, 1.9 km/s, 1.7 ps, 0.9%; branch 1 at q = (0, 0, 1/5), ×2, 9 cm⁻¹, 1.7 km/s, 5.3 ps, 0.9%. The modes nearest Γ also stand for the longer waves that the mesh misses, so their shares, and those of the lowest frequencies, depend on the mesh. The four-phonon rates are sampled at random, so the lifetime and share of a mode that is scattered mostly that way can be far off.", "It would be 20% higher without four-phonon scattering, the same with one isotope of each element, and the same by relaxation times, which treat every collision as resisting the flow. Tunnelling between modes gives 82% of it, or 0.81 W/(m K), which is left out of the shares of the heat above. In grains of 100 nm, whose walls scatter every phonon, it is 0.99 W/(m K), or 100% as much. That includes 0.81 W/(m K) of tunnelling, which was calculated again with the walls' scattering added to the modes' widths. Of the heat in those grains, tunnelling aside, half is carried below 181 cm⁻¹ and nine tenths below 508, and the lowest three branches carry 31%. With tunnelling, the conductivity within such a grain is 0.58 W/(m K) along a, 1.55 along b and 0.84 along c. Tunnelling isn't calculated again for the mean values without four-phonon scattering and with one isotope of each element, but is held at 0.81 W/(m K).", "By the fitted force constants, the lowest optical mode at Γ is 37 cm⁻¹, moving the atoms mostly along b, with 93% of its kinetic energy on Cs; and the lowest mode of the waves that double the cell, at q = (0, 0, 1/2), is 21 cm⁻¹, with 53% of its kinetic energy on Cs, 30% on O and 16% on P. Under 40 cm⁻¹ the fit can be off by tens of cm⁻¹, and can hide a weak instability. A mode can be low because its atoms are heavy, so these shares needn't show which atom is held most loosely.", "At 600 K its phonons are strongly damped. Heat then also shifts their frequencies, which is left out, and can change the value by a third or more. The widths and the four-phonon share may be too high, and the conductivity too low, since the crystal has stiff bonds, with phonons up to 2745 cm⁻¹, and where such bonds swing, as in a molecular ion, this method can overstate four-phonon scattering. Hydrogen's zero-point motion is large, and its effect on the force constants is left out. In our test, r²SCAN gave LiH 1.5 times its measured conductivity, and NaH 3 times a pressed pellet's.", "A separate calculation of its harmonic spectrum, by frozen waves, found no imaginary mode at its own wavevectors."]}, "run_times": {"this_property": ["Drawing of randomly displaced supercells: 2 s on 4 vCPUs (AMD EPYC).", "r²SCAN single point, 62 runs: from 7 s (104 atoms, 2 k-points) to 26 s (130 atoms, 4 k-points) on 16 vCPUs (AMD EPYC), summing to 13 min.", "r²SCAN single point, 12 runs (78 atoms, 2 k-points): 14 to 18 s each on 4 vCPUs (AMD EPYC), summing to 3.3 min.", "r²SCAN DFPT permittivity and Born charges with their ground state (26 atoms, 24 k-points, further k-points of its own for the field's response): 16 s on 16 vCPUs (AMD EPYC).", "phono3py and FourPhonon, phonon Boltzmann transport with three-phonon scattering and randomly sampled four-phonon processes, after a fit of force constants to given forces (26 atoms, 250 three-phonon q-points): 8.6 min on 16 vCPUs (AMD EPYC).", "Together these used 6.0 vCPU-hours."]}}